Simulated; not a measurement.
{"formula": "V12WSn3", "space_group": "Pmmm", "property": "Mössbauer parameters", "of": {"nucleus": "119Sn"}, "method": {"name": "r²SCAN", "program": "dft", "known_error": "In our tests its isomer shifts missed 27 measured ones by 0.12 mm/s on average, and its splittings were typically a quarter off, and too large for tin(II)."}, "notes": ["The parameters are for atoms at rest. Velocities are for the γ ray of 23.87 keV. The splitting has the sign of eQVzz, for the excited level's tabulated quadrupole moment Q of −132 mb (Stone, IAEA, INDC(NDS)-0833, 2021). A site's number counts its element's sites in the structure's order.", "The hyperfine field rests on the calculated magnetic order, leaves out its orbital and dipolar parts, and isn't given as a value. At Sb in Pd₂MnSb it was 15% too large (Phys. Rev. C 13, OSTI 7362589).", "The isomer shift is against CaSnO₃ or SnO₂, from the density at the nucleus by a straight line that is fitted to the measured shifts of 27 sites. How well it ranks similar crystals hasn't been tested.", "Spin–orbit coupling is left out, which can move the gradients at and beside W and Sn. In our tests it moved some heavy elements' by next to nothing, and Bi's in Bi₂Se₃ by over half.", "The gradients are those of the magnetic state, whose order, uneven filling of the orbitals or slight distortion can give a site a gradient or an asymmetry that the structure's symmetry forbids."], "caution": "The crystal's structure or ground state is in some doubt; see the notes after the results.", "structure": {"cell": {"a": 4.915, "b": 4.926, "c": 9.818}, "sites": [["V", "2i", 0.26, 0, 0], ["V", "2j", 0.2505, 0, 0.5], ["V", "2r", 0, 0.5, 0.1178], ["V", "2r", 0, 0.5, 0.3726], ["V", "4v", 0.5, 0.2594, 0.241], ["W", "1f", 0.5, 0.5, 0], ["Sn", "1h", 0.5, 0.5, 0.5], ["Sn", "2q", 0, 0, 0.2488]], "relaxed_in": "r²SCAN", "starting_structure": "a calculated one from the Alexandria database"}, "values": {"sites": {"Sn1": {"isomer_shift_mm_per_s": 1.44, "quadrupole_splitting_mm_per_s": -0.23, "Vzz_1e21_V_per_m2": 2.74, "asymmetry": 0.29, "Vzz_axis": "at 71° to its shortest bond (to V)", "contact_hyperfine_field_T": null}, "Sn2": {"isomer_shift_mm_per_s": 1.47, "quadrupole_splitting_mm_per_s": 0.07, "Vzz_1e21_V_per_m2": -0.81, "asymmetry": 0.3, "Vzz_axis": "at 64° to its shortest bond (to V)", "contact_hyperfine_field_T": null}}, "mean_isomer_shift_mm_per_s": 1.46}, "ground_state": {"method": "r²SCAN", "program": "dft", "energy_above_hull_meV_per_atom": 32, "magnetic_order": "antiferromagnetic"}, "notes_on_the_results": {"notes": ["At Sn1 the calculation gives a contact hyperfine field of zero.", "At Sn2 the calculation gives a contact hyperfine field of size 0.1 T.", "By Löwdin's projections, Sn1's valence shell holds 1.33 s and 3.40 p electrons, of which the p orbital along the axis of Vzz holds 1.13 electrons, and the two across it 1.14 each on average; Sn2's valence shell holds 1.33 s and 3.38 p electrons, of which the p orbital along the axis of Vzz holds 1.13 electrons, and the two across it 1.13 each on average. These counts move charge from anions to cations, so they compare only between sites with like neighbours, and to about 0.03 electron. In our tests an imbalance of under 0.2 electron followed the gradient poorly. In a few test crystals an s electron was worth about +3.6 mm/s of shift, and a p electron −0.4.", "The remaining notes are on the crystal's structure and ground state.", "DFT often gives a metal weak moments that the real one lacks, so this one's may not be real.", "In its magnetic order, a distortion strains the crystal by up to 0.3% and shifts atoms by up to 0.02 Å, which is averaged out in the structure that is given."]}, "run_times": {"this_property": ["r²SCAN single point with electric field gradients, 2 runs (16 atoms, spin-polarised): 5.7 min (360 k-points) and 10 min (800 k-points) on 16 vCPUs (AMD EPYC).", "r²SCAN single point (16 atoms, 392 k-points, spin-polarised): 5.7 min on 16 vCPUs (AMD EPYC).", "Together these used 5.8 vCPU-hours."]}}